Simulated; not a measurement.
{"formula": "Na2GeO3", "space_group": "Cmc2_1", "property": "band gap under pressure", "method": {"name": "r²SCAN, from cells of slightly less and more volume with the shape and atoms relaxed, at 0 K", "program": "dft", "known_error": "In our tests of r²SCAN on nine mostly stiff crystals without moments, the gap's dE/d ln V was on average 1.0 eV from the measured one and its dE/dP 7 meV per GPa, though a soft crystal's error per GPa can be many times that."}, "notes": ["The remaining notes are on the crystal's structure and ground state.", "The gap in r²SCAN is typically 20 to 30% too narrow, by our tests."], "caution": "Some of these results are doubtful; see the notes after them.", "values": {"gap_slope_with_pressure_meV_per_GPa": 57.4, "gap_slope_with_log_volume_eV": -3.44, "least_direct_gap_slope_with_log_volume_eV": null, "hydrostatic_bulk_modulus_GPa": 60.0}, "structure": {"cell": {"a": 10.85, "b": 6.219, "c": 4.888}, "sites": [["Na", "8b", 0.1676, 0.161, 0], ["Ge", "4a", 0, 0.3358, 0.4626], ["O", "4a", 0, 0.3946, 0.0975], ["O", "8b", 0.1367, 0.2039, 0.5235]], "relaxed_in": "r²SCAN", "starting_structure": "a measured one from the Crystallography Open Database"}, "ground_state": {"method": "r²SCAN", "program": "dft", "energy_above_hull_meV_per_atom": 0, "band_gap_eV": 3.78, "magnetic_order": "none"}, "notes_on_the_results": {"notes": ["With 2% less and more volume (steps of 0.02 in ln V), and the shape and atoms relaxed, the pressure changes by +1.25 and −1.15 GPa, which is a bulk modulus of 60.0 GPa. Each 1% of volume changes a by 0.24%, b by 0.30% and c by 0.46%.", "The r²SCAN gap changes by +69 meV when squeezed and by −69 meV when stretched, so dE/d ln V is −3.44 eV and dE/dP is 57.4 meV per GPa.", "The least direct gap changes by +50 meV when squeezed and by −68 meV when stretched. Those make no single slope. The squeezed side alone gives a dE/d ln V of −2.50 eV and the stretched side −3.39, and neither counts as a result."]}, "run_times": {"this_property": ["r²SCAN relaxation in a fixed cell, 4 runs (12 atoms, 252 k-points): from 9 s (2 steps) to 13 s (3 steps) on 16 vCPUs (AMD EPYC), summing to 42 s.", "r²SCAN relaxation in a fixed cell, 2 runs (12 atoms, 252 k-points, 5 steps): 63 to 81 s each on 4 vCPUs (Intel Xeon).", "r²SCAN single point with band energies, 3 runs (12 atoms, 75 k-points, bands at 49 k-points): 14 to 15 s each on 4 vCPUs (AMD EPYC), summing to 44 s.", "Together these used 24 vCPU-minutes."]}}